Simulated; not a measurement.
{"title": "Diffusion of Cd through Ti₅Si₃, by Ti vacancies", "series": ["Cd in silicides, on a metal's site", "Guests in Ti₅Si₃, on the Ti site"], "method": "Plane-wave PAW DFT in our DFT code, in a neutral periodic cell of the ideal crystal, of fixed size, at 0 K, with no zero-point energy or spin–orbit coupling. The learned potential PET-OMat-S 1.0 proposed starting structures, and gives none of the values. r²SCAN relaxed them with quicker settings: a 2×2×2 k-mesh, a smearing of 0.2 eV, coarser grids, larger cores for a host's late metals, and plane waves that fade out around 390 eV. r²SCAN's energies are single points at those structures, on a 5×5×5 mesh (interpolated from a coarser one) with that cutoff at 390 eV and a search for lower electronic and magnetic states, and are extrapolated from a smearing of 0.1 eV to none. PBEsol, RPBE and optB86b-vdW gave single points on the coarse mesh, with spin only where r²SCAN has moments and with those structures stretched to each one's own lattice, and take r²SCAN's correction for the mesh.", "search": "The potential found 27 forms and tried 100 paths between them. r²SCAN then made 16 relaxations, screened the saddles that could matter by single points, and made 4 climbing-image elastic bands, from bent starts. No saddle's vibrations were calculated. The search allows one vacancy, within 5.7 Å of the guest, and at most one host atom on a wrong site, so it leaves out clusters of vacancies. This is diffusion through the perfect lattice, while in a real film grain boundaries are often much faster.", "definitions": "The migration barrier is the highest saddle of the lowest path found on which the guest can travel without end, over the defect's lowest form. The pair has to travel as a whole, so the vacancy must also get round the guest, or leave it and come back. A binding energy is positive where the two attract. The activation energies are the highest saddle over the lone guest on its site, with and without the cost of making the vacancy, and hold at low temperature while few guests are paired. But where a vacancy costs less than the binding energy, most guests on these sites are paired in equilibrium, so the one with equilibrium vacancies counts from the pair, and equals the migration barrier. Clusters aren't allowed for. A guest that prefers another sort of site has to pay that difference too. A removed host atom goes to a reservoir at either of two limits. Each is where the host meets that pure element (hexagonal close-packed Ti; diamond-cubic Si) or, if that comes first, where the other element's vacancies cost nothing. Each method has its own limits, which are named as in r²SCAN. These are outer bounds, which ignore antisites, the host's other compounds and any that the guest would form. A relaxation volume is by how much the defect would swell the crystal at a fixed shape (which the bulk modulus also assumes), and directions are on the conventional cell's three axes.", "known_errors": "Against measurements, the main method's activation energies with equilibrium vacancies, taken at a pure element's chemical potential or midway between the two and not at these records' narrower limits, were 51% off on average (2.25 eV, and at worst 101% too high, for Mo in MoSi₂) for 10 cases in TiC, ZrC, NbC, NiAl, MoSi₂, TiSi₂, CoSi₂ and TiN, and 9 were too high. That misses our mark for the values. The other functionals erred alike. The cell's size and the search's limits explain a part. The rest, which wasn't tested, is probably that real samples are off stoichiometry, and diffuse by clusters of defects or along boundaries. So diffusion in a real film may be many decades faster. The barrier wasn't checked apart from the other terms. In tests, a final mesh 1.6 times as dense moved 9 barriers by 0.01 eV on average (0.4% of their size, and 0.03 eV at most), and 21 vacancies' formation energies by 0.03 eV on average (1.4% of their size, and 0.13 eV at most). Cells of twice the size moved 14 barriers by 0.09 eV on average (3.0% of their size, and 0.39 eV at most), and 12 vacancies' formation energies by 0.07 eV on average (2.3% of their size, and 0.29 eV at most). VASP in our DFT code's place moved 7 barriers by 0.01 eV on average (0.3% of their size, and 0.02 eV at most), and 4 vacancies' formation energies by 0.01 eV on average (0.3% of their size, and 0.02 eV at most). The search can miss a lower path or form. Of 53 routes that a test searched again, twice as hard and with other potentials, 4 ended with a saddle or a resting form over 0.1 eV lower, and 2 with one that much higher, by up to 23% of the barrier. Binding energies are less sure in proportion. The denser mesh moved 7 of them by 0.03 eV on average (9% of their size, and 0.06 eV at most), and the larger cells moved 10 by 0.04 eV (10%, and 0.14 eV at most).", "doubts": ["Some of these results are doubtful; see the notes after them."], "host": {"name": "Ti₅Si₃", "structure": "Mn₅Si₃ type", "space_group": "P6_3/mcm (193)", "r²SCAN lattice constants, Å": [7.444, 7.444, 5.113], "r²SCAN bulk modulus, GPa": 148, "supercell": "144 sites, at least 12.89 Å from their images", "formation energy, eV per atom": {"r²SCAN": -0.81, "PBEsol": -0.84, "RPBE": -0.75, "optB86b-vdW": -0.78}, "r²SCAN chemical potentials, in eV from the pure elements'": {"Ti-rich": {"Ti": 0.0, "Si": -2.17}, "Si-rich": {"Ti": -1.3, "Si": 0.0}}}, "values": {"migration barrier, eV": {"r²SCAN": 2.81, "PBEsol": 2.75, "RPBE": 2.55, "optB86b-vdW": 2.68}, "vacancy's formation energy, eV": {"against pure Ti": {"r²SCAN": 2.87, "PBEsol": 3.0, "RPBE": 2.67, "optB86b-vdW": 2.82}, "Ti-rich": {"r²SCAN": 2.87, "PBEsol": 3.0, "RPBE": 2.67, "optB86b-vdW": 2.82}, "Si-rich": {"r²SCAN": 1.56, "PBEsol": 1.66, "RPBE": 1.47, "optB86b-vdW": 1.58}}, "activation energy with equilibrium vacancies, eV": {"Ti-rich": {"r²SCAN": 5.41, "PBEsol": 5.48, "RPBE": 4.97, "optB86b-vdW": 5.25}, "Si-rich": {"r²SCAN": 4.11, "PBEsol": 4.14, "RPBE": 3.77, "optB86b-vdW": 4.01}}, "binding energy of the lowest pair, eV": {"r²SCAN": 0.26, "PBEsol": 0.27, "RPBE": 0.25, "optB86b-vdW": 0.25}, "activation energy at a fixed concentration of vacancies, eV": {"r²SCAN": 2.54, "PBEsol": 2.48, "RPBE": 2.29, "optB86b-vdW": 2.43}, "the path's highest hop that moves the guest": {"in which": "the guest moves 2.81 Å", "its top over the lowest pair, eV": {"r²SCAN": 1.13, "PBEsol": 1.21, "RPBE": 1.02, "optB86b-vdW": 1.08}}, "directions": "That barrier is for travel along [0 0 1] or any equivalent. A vacancy that goes further than 5.7 Å from the guest wasn't tried, and might open more directions at that barrier.", "migration barrier in all three dimensions (an upper bound), eV": {"r²SCAN": 3.62, "PBEsol": 3.54, "RPBE": 3.37, "optB86b-vdW": 3.51}, "agreement": "r²SCAN, PBEsol, RPBE and optB86b-vdW put the migration barrier from 2.55 to 2.81 eV, a spread of 9% of r²SCAN's value."}, "rates": {"about": "Each is log₁₀ of a rate in s⁻¹, as ν exp(−E/kT) with that functional's energy. ν is 5.4 THz, the frequency in a sine-shaped well of the limiting hop's r²SCAN height, length and mass. That leaves out the entropy and the number of equivalent hops, which can add two or more decades, and an error of 0.1 eV is 0.75 decades at 400 °C.", "one pair's passages over the highest saddle": {"100 °C": {"r²SCAN": -25.2, "PBEsol": -24.4, "RPBE": -21.6, "optB86b-vdW": -23.4}, "400 °C": {"r²SCAN": -8.3, "PBEsol": -7.8, "RPBE": -6.3, "optB86b-vdW": -7.3}, "800 °C": {"r²SCAN": -0.4, "PBEsol": -0.2, "RPBE": 0.8, "optB86b-vdW": 0.2}}}, "the lowest form, in r²SCAN": {"form": "The guest is on a site of Ti, 0.22 Å from its centre. Empty site: Ti (3.2 Å from the guest).", "guest's nearest atoms' distances, Å": {"Si": [2.63, 2.64, 2.95, 2.98, 3.01], "Ti": [3.03, 3.06, 3.11, 3.12, 3.14, 3.16, 3.17, 3.22, 3.24]}, "guest's moment, μB": 0.0, "relaxation volume, Å³": -1.7, "atoms around the guest (x y z from it, Å)": "Si -2.35 -1.17 -0.02; Si 2.20 1.45 -0.02; Si 0.66 -1.16 2.63; Si 1.47 -2.59 0.05; Si 0.66 -1.14 -2.71; Ti 0.11 3.03 -0.02; Ti -2.72 1.42 -0.03; Ti 1.02 1.41 2.58; Ti -1.75 -0.21 2.57; Ti 1.03 1.42 -2.60; Ti -1.76 -0.19 -2.62; Ti 2.85 -0.77 -1.16; Ti -0.77 -2.85 -1.30; Ti -0.80 -2.86 1.28"}, "the highest saddle, in r²SCAN": {"on a hop in which": "an atom of Ti moves 3.07 Å", "that atom's nearest atoms' distances, Å": {"Si": [2.41, 2.43, 2.45], "Ti": [2.65], "Cd": [2.81]}, "guest's nearest atoms' distances, Å": {"Si": [2.58, 2.75, 2.88, 3.09], "Ti": [2.81, 2.92, 2.93, 2.96, 3.04, 3.18, 3.23, 3.26]}, "guest's moment, μB": 0.0, "relaxation volume, Å³": 6.5, "atoms around the guest (x y z from it, Å)": "Si 2.23 1.27 -0.27; Si -2.43 -1.29 0.15; Ti -1.23 -1.65 -1.91; Si 0.67 -1.31 2.47; Ti 0.17 2.91 -0.25; Ti 1.10 1.26 2.40; Ti -2.67 1.24 -0.23; Ti -1.73 -0.34 2.47; Si 1.44 -2.71 -0.38; Ti 2.87 -0.94 1.02; Ti -0.75 -3.01 0.92; Ti 1.04 1.22 -2.84; Ti 2.88 -0.92 -1.57"}, "path": {"about": "Energies here are r²SCAN's with the quicker settings, over form A, which is the lowest with the final ones. These hops can be repeated without end, and each round advances the guest by 2.56 Å along [0 0 1] on average.", "forms": {"A": {"energy, eV": 0.0, "form": "The guest is on a site of Ti, 0.22 Å from its centre. Empty site: Ti (3.2 Å from the guest)."}, "B": {"energy, eV": 0.71, "form": "The guest is on a site of Ti, 0.3 Å from its centre. Empty site: Ti (3.0 Å from the guest)."}}, "hops": [{"from": "A", "to": "B", "in which": "an atom of Ti moves 3.07 Å", "top, eV": 2.77}, {"from": "B", "to": "B", "in which": "the guest moves 2.81 Å", "top, eV": 1.13}, {"from": "B", "to": "A", "in which": "an atom of Ti moves 3.07 Å", "top, eV": 2.77}, {"from": "A", "to": "A", "in which": "an atom of Ti moves 2.28 Å", "top, eV": 1.49}]}, "notes_on_the_results": {"doubts": ["A host atom's hop limits the path, and atoms can take wrong sites well under its top. Cycles with two host atoms on wrong sites weren't tried, so the barrier is an upper bound."]}, "run_times": ["r²SCAN relaxation of the perfect supercell, in our DFT code (144 atoms): 132 s on 16 vCPUs (AMD EPYC).", "r²SCAN single points at the full cutoff, on the fine mesh with a search for lower electronic states, and on the coarse mesh, in our DFT code, 2 runs (143 to 144 atoms): 1,320 to 3,251 s each on 32 vCPUs (AMD EPYC).", "single points in PBEsol, RPBE, optB86b-vdW, in our DFT code, 2 runs (143 to 144 atoms): 230 to 1,981 s each on 8 vCPUs (AMD EPYC).", "relaxations of a reference crystal or molecule in each functional, in our DFT code, 8 runs (2 to 16 atoms): 5 to 34 s each on 8 vCPUs (AMD EPYC, AMD EPYC 9755, Intel Xeon 6975P-C).", "a search for forms and paths with the learned potential PET-OMat-S 1.0, which only proposes structures (143 atoms): 768 s on 8 vCPUs (AMD EPYC).", "a stretch of the search for the lowest path, which is many r²SCAN relaxations and elastic bands, in our DFT code (143 atoms): 185 s on one H100.", "r²SCAN single points at the full cutoff, on the fine mesh with a search for lower electronic states, and on the coarse mesh, in our DFT code, 5 runs (143 to 144 atoms): 67 to 163 s each on one H100.", "single points in PBEsol, RPBE, optB86b-vdW, in our DFT code, 2 runs (143 to 144 atoms): 12 to 91 s each on one H100.", "a search for single sites' forms with the learned potential PET-OMat-S 1.0, which only proposes structures, 2 runs (143 to 144 atoms): 171 to 348 s each on 4 vCPUs (AMD EPYC).", "r²SCAN relaxations of one site, in our DFT code, 2 runs (143 to 144 atoms): 714 to 1,267 s each on 8 vCPUs (AMD EPYC, AMD EPYC 9755)."]}